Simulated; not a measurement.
{"material": "amorphous Si₅₆Zr₂₄Al₂₀ oxynitride with 10% N", "nominal_atomic_percent": {"Al": 7.12, "N": 6.44, "O": 57.97, "Si": 19.93, "Zr": 8.54}, "how_its_cells_were_made": "The learned potential PET-MAD-S 1.6 cooled 6 melts of about 101 atoms (starting temperature 3600 to 4200 K) at 80 to 91 K/ps, with its pressure corrected to DFT's, to 45% of their starting temperature, and then to 300 K in a few ps. VASP, in r²SCAN+rVV10 without spin, then relaxed each glass's atoms and volume at 0 K. Springs kept the hot anions from pairing. So fast a quench leaves more disorder than a real glass has, and the composition may really crystallise or unmix.", "cell": "Number 2 of 6. One cell's values scatter about the glass's.", "atoms_in_the_cell": {"Al": 8, "N": 6, "O": 59, "Si": 20, "Zr": 8}, "structure": {"method": "A learned potential's quench, last relaxed in r²SCAN+rVV10 by our DFT code.", "cubic_cell_side_angstrom": 11.093, "positions_angstrom": {"Al": [[3.19, 1.77, 5.42], [9.54, 9.5, 6.08], [3.63, 6.15, 8.97], [3.16, 9.87, 2.62], [7.64, 5.09, 9.67], [7.52, 1.16, 5.34], [6.25, 6.84, 4.85], [9.93, 11.01, 3.83]], "N": [[7.55, 2.66, 6.35], [6.53, 5.17, 5.51], [10.67, 10.89, 5.48], [11.02, 4.05, 0.94], [1.88, 0.08, 2.46], [7.77, 6.5, 8.47]], "O": [[0.53, 1.21, 8.74], [3.24, 8.96, 1.04], [0.76, 4.77, 6.25], [9.06, 5.1, 6.61], [7.14, 10.04, 2.76], [1.9, 5.7, 0.52], [4.66, 10.66, 2.6], [7.24, 3.63, 8.87], [6.44, 7.88, 6.33], [4.46, 2.59, 6.26], [1.01, 8.45, 9.62], [3.27, 8.58, 6.42], [4.47, 6.74, 4.88], [1.97, 3.12, 2.23], [3.26, 1.76, 0.8], [1.74, 2.16, 6.49], [10.28, 0.12, 2.15], [6.17, 0.96, 4.31], [9.2, 9.36, 4.1], [10.73, 2.77, 3.31], [0.33, 9.14, 1.21], [4.29, 5.11, 10.28], [0.95, 0.24, 11.08], [1.79, 5.65, 9.09], [8.83, 8.4, 1.65], [1.85, 6.82, 5.17], [2.54, 2.93, 9.65], [9.15, 4.62, 10.53], [0.01, 3.71, 8.93], [10.74, 6.98, 0.35], [9.13, 7.8, 6.36], [9.78, 2.09, 10.63], [3.55, 5.0, 7.53], [2.89, 4.38, 4.8], [10.35, 6.9, 8.49], [4.62, 4.38, 1.48], [2.93, 8.64, 3.75], [3.47, 1.81, 3.72], [5.0, 6.99, 1.05], [9.28, 1.96, 8.08], [7.74, 10.52, 6.15], [3.48, 7.63, 10.14], [5.67, 9.22, 10.77], [5.08, 6.99, 8.38], [4.25, 0.32, 9.77], [9.63, 8.94, 10.2], [5.04, 10.35, 7.25], [2.86, 0.01, 5.74], [6.78, 5.39, 0.03], [5.63, 9.63, 4.9], [8.61, 2.98, 1.77], [8.56, 3.94, 4.24], [2.44, 10.54, 8.11], [6.96, 1.04, 8.63], [10.52, 9.58, 7.72], [7.26, 7.5, 3.62], [0.72, 5.13, 3.48], [8.76, 1.31, 4.01], [6.84, 9.12, 8.17]], "Si": [[10.64, 8.51, 8.94], [3.43, 10.1, 6.89], [6.52, 7.48, 7.99], [8.07, 8.75, 3.06], [7.68, 2.37, 8.01], [3.17, 7.72, 5.01], [10.42, 2.22, 9.15], [7.91, 4.24, 5.73], [9.11, 2.77, 3.32], [10.01, 8.41, 0.6], [9.53, 3.4, 0.49], [5.28, 5.48, 0.49], [5.88, 10.65, 3.61], [0.57, 10.82, 1.46], [2.7, 1.58, 2.36], [6.36, 9.58, 6.4], [9.09, 6.55, 7.37], [4.52, 8.27, 0.18], [1.53, 5.26, 4.91], [0.54, 3.86, 2.5]], "Zr": [[0.86, 0.32, 6.86], [3.03, 3.86, 0.39], [0.14, 5.32, 10.32], [2.41, 0.93, 9.93], [1.75, 7.72, 0.19], [1.78, 3.95, 7.71], [4.61, 4.47, 5.86], [5.92, 10.64, 9.31]]}}, "density": {"method": "The volume that VASP's r²SCAN+rVV10 gave after the learned potential's quench.", "known_error": "It was 4% from the measured density (root mean square) in 45 oxide glasses and dense films.", "g_per_cm3": 3.08}, "thermal_conductivity": {"method": "Calculated by the harmonic theory of Allen and Feldman, in r²SCAN+rVV10 without spin, by our plane-wave PAW DFT code. That relaxed the cell's atoms again at its volume, to 0.003 eV/Å, and found its force constants by perturbation theory, at 500 eV and Γ. They were interpolated to 4×4×4 wavevectors, with the long-ranged forces of the Born charges. A mode's diffusivity sums its couplings to the others by the heat flux, and we gave that sum's delta function a Gaussian's standard deviation of 1.4 meV, which is four spacings of the lower half of the modes. The modes have Bose–Einstein statistics, and the structure is frozen at every temperature. Anharmonicity, the long free paths of sound waves, any electrons' heat and a film's interfaces are left out.", "known_error": "It usually reads low, and it failed its check on films. For about 55 bulk oxide glasses at room temperature, it gave a median 0.8 of the measured value, and 0.65 to 1.1 for eight in ten. About a quarter of those were measured as diffusivities, which we multiplied by our own heat capacities. For 19 oxide and nitride films the median was 0.8 too, but that range was 0.5 to 1.6, and it predicted the changes between one laboratory's films no better than assuming none. In–Zn and In–Ga–Zn oxides read 0.45 to 0.75, and no oxide of Hf or Zr could be checked. Other temperatures are nearly unchecked, and the cold values can be much lower still, as Si₃N₄'s was at 100 K.", "at_300_k_w_per_m_k": 0.809, "along_x_y_and_z_at_300_k_w_per_m_k": [0.764, 0.876, 0.789], "by_temperature_w_per_m_k": {"100 K": 0.38, "150 K": 0.542, "200 K": 0.658, "250 K": 0.744, "300 K": 0.809, "400 K": 0.898, "500 K": 0.953, "600 K": 0.988}}, "dielectric_response": {"method": "Perturbation theory in r²SCAN+rVV10 by our DFT code, on a shifted 2×2×2 mesh, with the ions' part from the harmonic modes at Γ. One soft mode can dominate that part in a cell.", "known_error": "These weren't themselves checked against measurements. In 356 oxide cells both constants were a median 2% above those of a method in VASP, whose static constant erred by about 25% against measured oxides. That one was 1.6 to 1.8 times too high for five of nine films with much La or Zr, and only 0.4 to 0.6 of the four highest measured constants, those of Nb₂O₅, SrTa₂O₆, LaLuO₃ and a bismuth borate.", "electronic_dielectric_constant": 2.85, "static_dielectric_constant": 6.95, "mean_born_charges_e": {"Al": 2.82, "N": -2.2, "O": -1.85, "Si": 3.27, "Zr": 4.34}}, "run_times": ["r²SCAN+rVV10 relaxation, perturbation theory with a field and Allen–Feldman sums in our DFT code (101 atoms): 375 s on 16 vCPUs (AMD EPYC)."]}